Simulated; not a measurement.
{"step": "CHCHN* → HCN* + CH*", "face": "NiSi(010)", "about": "Part of a network of reactions for the thermal atomic layer deposition of NiSi on itself. The slab was cut from the crystal at rev-vdW-DF2's lattice (a = 5.156, b = 3.364, c = 5.600 Å), and is 6.7 Å thick, with its lowest 40% of atoms held and Ni and Si outermost. In rev-vdW-DF2 its surface energy is 16% above that of the lowest face that was tried, (111), at chemical potentials midway between those of the film's equilibria with its two neighbouring solids. In rev-vdW-DF2's tests of this slab with Cl, CO and an adatom, a finer k-mesh than the energies' moved an energy of adsorption by up to 0.01 eV (0.9%), a wider cell (where the site was the same) by 0.05 eV (3.9%), and more held layers by 0.03 eV (2.3%), where the percentages are of those energies' mean size. Large adsorbates in the wide cell also shift the top atoms sideways, by up to 0.5 Å, which those tests don't cover. ", "method": "Plane-wave PAW DFT in our DFT code. rev-vdW-DF2 made the structures and vibrations, from starts that learned potentials proposed, and r²SCAN+rVV10, optB88-vdW and RPBE are single points on those structures. optB88-vdW is close kin to rev-vdW-DF2, so their agreement shows little, and RPBE has no dispersion, so it binds large fragments too weakly. A star marks what is adsorbed. Each fragment is alone in its cell on a clean face, where a film that grows is crowded and rough. Energies are electronic, with no zero-point energy unless they say so. The slab is Ni40Si40, with its lowest 32 atoms held, in a cell of 1.16 nm² by 22.5 Å, with a dipole correction. Its k-mesh is 2×2 shifted for structures and 3×3 shifted for energies, which are extrapolated from a Gaussian smearing of 0.2 eV. Each energy had a search for lower electronic states. rev-vdW-DF2's also tested for a magnet, and the other methods have spin only where it found one. Wavenumbers are with the slab held still, so by the reduced mass the stretch of a bond to one of its atoms is too low, by up to about half where that atom is much the lighter. Reactants and products are each at their lowest found, and apart, from runs that aren't among those timed here. Atoms count as bonded within 1.22 times the sum of their covalent radii plus 0.1 Å, and hollows of different stacking aren't told apart.", "search": "The learned potential PET-MAD began 18 scans and 40 guesses with the bonds half made, and refined the lowest, which it also tried at 24 other places. Another learned potential climbed from 32 copies of the lowest tops. DFT tried 2 of the lowest paths, and a lower one may exist. Moves between sites and conformers are taken to be faster than the step. One calculator jumped between all these structures, which is the likely cause of any warning on its trajectory's energy.", "known_errors": ["Against 15 barriers of small molecules on Ru, Rh, Ir and NiAl, derived from measurements (three are those of functionals that match molecular beams, one of them RPBE), the mean absolute error was 0.41 eV (46% of the mean size) in rev-vdW-DF2, 0.50 (55%) in r²SCAN+rVV10, 0.35 (39%) in optB88-vdW and 0.16 (18%) in RPBE. On average rev-vdW-DF2 put the 7 from the gas 0.56 eV (77%) too low, the 5 splittings on the surface 0.29 eV (31%) too low and the 3 recombinations 0.28 eV (22%) too high. In rev-vdW-DF2, 29 differences between them of over 0.2 eV (0.87 on average) were 58% off, and 86% had the right sign. So rev-vdW-DF2 missed our pass mark (0.2 eV and 25%, with differences under 50% off and 85% right in sign). RPBE met it. Trends between faces are barely tested. No measured case had a halogen, a precursor or a large ligand, or was on Mo or a silicide.", "A random 162 steps were searched again on PET-MAD alone, about three times as hard and from another seed. In rev-vdW-DF2 its top was over 0.1 eV lower (about 14% of a typical barrier) in 24, and that much higher in 11. Only 10 of the lower ones were converged saddles that lead to the products, and those were at most 0.5 eV lower.", "As a test of the program alone, VASP made r²SCAN+rVV10 single points on the same structures for 1099 steps of smaller fragments without spin. Its barriers differed from our DFT code's by a mean 0.004 eV (0.6% of their mean size), and by at most 0.03."], "outcome": "The top is a saddle that was converged on DFT's forces, with a negative curvature along its mode. DFT relaxations from its two sides gave the structures before and after it. Those could stop at 0.05 eV/Å, so either may be a shelf and no true minimum.", "top_above_the_reactants_eV": {"rev-vdW-DF2": 1.29, "r²SCAN+rVV10": 1.34, "optB88-vdW": 1.31, "RPBE": 1.27, "range": "0.07 eV, 5% of their mean size (0.05 eV without RPBE)"}, "reaction_energy_eV": {"rev-vdW-DF2": 0.25, "r²SCAN+rVV10": 0.13, "optB88-vdW": 0.2, "RPBE": 0.15, "range": "0.12 eV, 66% of their mean size (0.12 eV without RPBE)", "signs": "agree"}, "rates": {"about": "By transition-state theory, at kT/h over the highest in free energy of the top and the two sides, with no tunnelling, diffusion or count of equivalent paths. Where two fragments meet, a constant is per site, and is to be multiplied by both coverages. The adsorbate's atoms vibrate harmonically on a rigid slab, with imaginary modes and those under 50 cm⁻¹ raised to that, which understates the entropy of what is loosely bound.", "°C": [200, 300, 400], "forward": {"rev-vdW-DF2_zero_point_change_to_the_top_eV": -0.09, "rev-vdW-DF2_prefactor_over_the_top_at_300_°C_per_s": "8.5e+12", "log10_rate_constant_per_s": {"rev-vdW-DF2": [0.1, 2.4, 4.0], "r²SCAN+rVV10": [-0.4, 2.0, 3.7], "optB88-vdW": [-0.2, 2.2, 3.8], "RPBE": [0.2, 2.5, 4.1], "range": [0.6, 0.5, 0.4], "range_without_RPBE": [0.5, 0.4, 0.3]}}, "backward": {"rev-vdW-DF2_zero_point_change_to_the_top_eV": 0.0, "rev-vdW-DF2_prefactor_over_the_top_at_300_°C_per_s": "2.6e+12", "log10_rate_constant_per_s": {"rev-vdW-DF2": [1.3, 3.2, 4.6], "r²SCAN+rVV10": [-0.4, 1.8, 3.4], "optB88-vdW": [0.5, 2.6, 4.1], "RPBE": [0.4, 2.5, 4.0], "range": [1.7, 1.4, 1.2], "range_without_RPBE": [1.7, 1.4, 1.2]}}}, "in_rev-vdW-DF2": {"apart": {"CHCHN*": "C to 1 Ni and 1 Si; N to 2 Si", "CH*": "C to 1 Ni and 2 Si", "HCN*": "C to 1 Si; N to 1 Si"}, "along_the_path": {"before": {"eV_against_the_top_on_the_structures_mesh": -0.9, "parting_C1–C3_Å": 1.42, "bonded": "C to 1 Ni and 1 Si; C to 1 Ni; N to 1 Ni and 1 Si"}, "top": {"eV_against_the_top_on_the_structures_mesh": 0.0, "parting_C1–C3_Å": 2.11, "bonded": "C to 1 Ni and 2 Si; C to 2 Ni; N to 1 Ni and 1 Si"}, "after": {"eV_against_the_top_on_the_structures_mesh": -0.04, "parting_C1–C3_Å": 2.46, "bonded": "C to 1 Ni and 2 Si; C to 2 Ni; N to 1 Ni and 1 Si"}}, "at_the_top": {"bonds_to_the_slab_Å": {"C1–Si(s)": [1.91, 1.92], "C1–Ni(s)": [2.13], "C3–Ni(s)": [1.96, 2.19], "N5–Si(s)": [1.75], "N5–Ni(s)": [2.11]}, "own_bonds_Å": {"C1–H2": 1.1, "C3–H4": 1.1, "C3–N5": 1.31}, "bader_charge_e": -2.38, "bader_charges_e": {"C1": -1.41, "H2": 0.06, "C3": 0.4, "H4": 0.07, "N5": -1.5}, "work_function_eV": {"clean": 5.01, "with_it": 4.73}, "d_band_centre_of_the_bonded_atoms_when_clean_eV": -1.77, "largest_move_of_a_slab_atom_Å": 0.23, "wavenumbers_cm-1": "220i 248 311 389 453 493 529 578 829 884 938 1159 1318 2946 2981", "structure_Å": "C1 0.00 0.00 1.03; H2 -0.09 -0.14 2.11; C3 1.45 1.46 1.48; H4 1.82 1.09 2.45; N5 1.08 2.72 1.41; Si(s) 0.42 -1.59 0.04; Si(s) -1.38 0.86 0.02; Ni(s) 1.91 0.17 0.08; Ni(s) 2.69 2.57 0.06; Si(s) 0.49 3.56 -0.01"}}, "run_times": ["a search for a fragment's poses with the learned potential PET-MAD (85 atoms): 397 s on 16 vCPUs (AMD EPYC).", "a search for a step's saddles with the learned potential PET-MAD (85 atoms): 757 s on 16 vCPUs (AMD EPYC).", "rev-vdW-DF2 search for a saddle and its ends in our DFT code, with the learned potential PET-MAD choosing the steps (85 atoms): 818 s on 16 vCPUs (Intel Xeon).", "rev-vdW-DF2 relaxation of a slab in our DFT code (80 atoms): 40 s on 16 vCPUs (Intel Xeon).", "rev-vdW-DF2 single point on a slab in our DFT code, with a search for lower electronic states, 3 runs (80 to 85 atoms): 25 to 288 s each on 16 vCPUs (AMD EPYC, Intel Xeon).", "r²SCAN+rVV10 single point on a slab in our DFT code, with a search for lower electronic states, 2 runs (80 to 85 atoms): 243 to 289 s each on 16 vCPUs (Intel Xeon).", "optB88-vdW single point on a slab in our DFT code, with a search for lower electronic states, 2 runs (80 to 85 atoms): 48 to 117 s each on 16 vCPUs (Intel Xeon).", "RPBE single point on a slab in our DFT code, with a search for lower electronic states, 2 runs (80 to 85 atoms): 28 to 33 s each on 16 vCPUs (AMD EPYC).", "searches for saddles and their ends with a learned potential, and not DFT (85 atoms): 25 s on one shared H100.", "rev-vdW-DF2 force constants of an adsorbate by finite differences in our DFT code (85 atoms): 512 s on 16 vCPUs (Intel Xeon)."]}